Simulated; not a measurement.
{"formula": "TiOs", "space_group": "Pm-3m", "property": "relaxed structure and ground state", "method": {"name": "PBE", "program": "VASP 6.6.1", "in_general": "The crystal is relaxed with density functional theory in VASP, a plane-wave PAW code, using PBE, a GGA functional, with spin. DFT starts from a learned potential's guess (PET-MAD or PET-OMat) where that lies near the starting structure, and from the starting structure too where the guess goes far. A few collinear magnetic orders are tried wherever a moment survives, and the relaxation keeps the starting symmetry unless such an order lowers it. All this is at 0 K, for perfectly ordered crystals, without zero-point energy, spin–orbit coupling, a Hubbard U or long-range dispersion forces. VASP gives the energies, forces and stresses, and our own optimiser moves the atoms and the cell, with the stress corrected for the finite cutoff."}, "values": {"volume_Å3_per_atom": 14.81, "density_g_per_cm3": 13.35, "formation_energy_eV_per_atom": -0.707, "band_gap_eV": 0.0, "magnetic_order": "none"}, "structure": {"cell": {"a": 3.094}, "sites": [["Ti", "1a", 0, 0, 0], ["Os", "1b", 0.5, 0.5, 0.5]], "relaxed_in": "PBE", "starting_structure": "a measured one from the Crystallography Open Database", "before_relaxation": {"space_group": "Pm-3m", "cell": {"a": 3.08}, "sites": [["Ti", "1a", 0, 0, 0], ["Os", "1b", 0.5, 0.5, 0.5]]}}, "measured": ["Measured at an unlisted temperature: a = 3.080 Å (Russian Metallurgy, page 147, 1971; COD 1537945). The relaxed volume is 1.4% larger."], "notes_on_the_results": {"notes": ["Relaxed TiOs: space group Pm-3m, 2 atoms in the primitive cell, 14.81 Å³ per atom, 13.35 g/cm³", "Neighbours: Ti has 8 Os at 2.68 Å and 6 Ti at 3.09 Å. Os has 8 Ti at 2.68 Å and 6 Os at 3.09 Å.", "Formation energy: −0.707 eV per atom, from hcp Ti (space group P6_3/mmc) and hcp Os (space group P6_3/mmc).", "Magnetism: no moments. No lower state came from starting with parallel spins.", "Band gap (PBE): none, so it is a metal. Its electrons could fill whole bands, but these overlap the next by at least 1.35 eV. The density of states at the Fermi level, averaged over about 0.1 eV, is 0.19 per eV per atom."]}, "run_times": {"this_calculation": ["VASP, PBE single point, 3 runs (2 atoms, light settings): from 7 s (1,372 k-points) to 14 s (256 k-points, spin-polarised) on 16 vCPUs, summing to 34 s.", "The learned potential PET-OMat, finite-difference Hessian to precondition DFT's relaxation, 2 runs (2 atoms): 8 to 10 s each on 4 vCPUs.", "VASP, PBE relaxation, 2 runs (2 atoms, 2 steps): 12 s (1,458 k-points) and 19 s (3,456 k-points) on 16 vCPUs (Intel Xeon).", "VASP, PBE single point with band energies (2 atoms, 1,458 k-points, bands at 140 k-points): 11 s on 16 vCPUs (AMD EPYC).", "Together these used 21 vCPU-minutes."]}}